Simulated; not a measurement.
{"formula": "BaPr2CuO5", "space_group": "P4/mbm", "property": "Raman spectrum", "method": {"name": "harmonic modes at Γ, from force constants by displacements in r²SCAN, and Raman tensors by perturbation theory in PBEsol, with Placzek's formula for a powder's areas at 532 nm and 300 K, off resonance", "program": "Our DFT code, with our own scripts for the modes, their symmetries and their areas", "known_error": "In our tests on 11 magnets with a gap, ten of them with a U, half of 62 measured Raman lines were met within 1.2%, and nine in ten within 3.8%."}, "notes": ["Strongest means of largest area. Widths aren't calculated, and a narrow line may stand taller.", "At third order our DFT code takes a magnet only in a GGA without a U, whose gap is usually far too narrow, and the response may then be several times too large. So the lines' areas, the permittivity and any longitudinal frequency are unsettled, and nothing that rests on them counts as a value.", "Only a few kinds of bond are examined in naming a mode's motion, so it may also stretch others.", "Scattering by magnons is left out.", "Our tests of these vibrations against measurement had no crystal with a partly filled 4f shell in the core.", "The remaining notes are on the crystal's structure and ground state.", "Pr is calculated as trivalent, with its 4f electrons held in the core, so their moment and levels are left out. Its PAW file is pslibrary's, regenerated with an added f projector that was set by agreement with VASP.", "Pr's filled 4f level can really lie above the anions' bands, and narrow the gap greatly.", "r²SCAN can choose the wrong magnetic order, or give one to a crystal that really has none."], "caution": "Some of these results are doubtful; see the notes after them.", "structure": {"cell": {"a": 6.778, "c": 5.845}, "sites": [["Ba", "2a", 0, 0, 0], ["Pr", "4h", 0.1723, 0.6723, 0.5], ["Cu", "2d", 0, 0.5, 0], ["O", "2b", 0, 0, 0.5], ["O", "8k", 0.3616, 0.8616, 0.2396]], "relaxed_in": "r²SCAN", "starting_structure": "a calculated one from the Materials Project"}, "values": {"lines_allowed_by_symmetry": 12, "strongest_line_cm-1": null, "strongest_line_percent_of_area": null, "strongest_line_efficiency_1e-9_per_cm_per_sr": null, "total_efficiency_1e-9_per_cm_per_sr": null, "lines": [{"frequency_cm-1": 99, "symmetry": "B1g", "area_percent_of_strongest": null, "kinetic_energy_and_motion": "Pr 99%"}, {"frequency_cm-1": 121, "symmetry": "Eg", "area_percent_of_strongest": null, "kinetic_energy_and_motion": "Pr 92%"}, {"frequency_cm-1": 162, "symmetry": "A1g", "area_percent_of_strongest": null, "kinetic_energy_and_motion": "Pr 100%"}, {"frequency_cm-1": 178, "symmetry": "Eg", "area_percent_of_strongest": null, "kinetic_energy_and_motion": "O 93%; turns CuO₄ groups"}, {"frequency_cm-1": 230, "symmetry": "B1g", "area_percent_of_strongest": null, "kinetic_energy_and_motion": "O 99%; turns CuO₄ groups"}, {"frequency_cm-1": 238, "symmetry": "B2g", "area_percent_of_strongest": null, "kinetic_energy_and_motion": "Pr 99%"}, {"frequency_cm-1": 246, "symmetry": "Eg", "area_percent_of_strongest": null, "kinetic_energy_and_motion": "O 100%; turns CuO₄ groups"}, {"frequency_cm-1": 407, "symmetry": "A1g", "area_percent_of_strongest": null, "kinetic_energy_and_motion": "O 100%; bends CuO₄ groups"}, {"frequency_cm-1": 414, "symmetry": "B2g", "area_percent_of_strongest": null, "kinetic_energy_and_motion": "O 100%; bends CuO₄ groups"}, {"frequency_cm-1": 431, "symmetry": "Eg", "area_percent_of_strongest": null, "kinetic_energy_and_motion": "O 99%; stretches Cu–O antisymmetrically"}, {"frequency_cm-1": 627, "symmetry": "A1g", "area_percent_of_strongest": null, "kinetic_energy_and_motion": "O 100%; stretches Cu–O symmetrically"}, {"frequency_cm-1": 643, "symmetry": "B2g", "area_percent_of_strongest": null, "kinetic_energy_and_motion": "O 99%; stretches Cu–O symmetrically"}], "optical_modes_by_where_symmetry_allows_them": {"Raman": "3A1g + 2B1g + 3B2g + 4Eg", "infrared": "5A2u + 10Eu", "neither Raman nor infrared": "3A1u + 2A2g + 4B1u + B2u"}, "mean_electronic_permittivity_in_PBEsol": null}, "ground_state": {"method": "r²SCAN", "program": "our DFT code", "energy_above_hull_meV_per_atom": 0, "magnetic_order_without_4f_moments": "ferromagnetic", "kind_of_order_is_decided_in_this_method": false}, "notes_on_the_results": {"notes": ["By the unsettled areas, the line of largest area, at 431 cm⁻¹ and of symmetry Eg, has an efficiency of 791 × 10⁻⁹ per cm and steradian, and 52% of the area of all the lines. Together, they have 1524 × 10⁻⁹ per cm and steradian.", "For the three strongest lines by the unsettled areas, the sites with at least 15% of the kinetic energy are: O2 (99%) in the Eg line at 431 cm⁻¹; O2 (100%) in the A1g line at 627 cm⁻¹; O2 (93%) in the Eg line at 178 cm⁻¹. An element's sites are numbered in the structure's order.", "With a least direct gap of only 1.80 eV in PBEsol, the Raman strengths are rough, and in our test a gap of 1.2 eV gave ZnO the wrong strongest line. They grow fast as a gap narrows, so any error in the gap shows in them, and a laser of 2.33 eV that is near the real gap, or above it, gives other strengths, by resonance.", "A separate calculation of its harmonic spectrum, by frozen waves, found no imaginary mode at its own wavevectors.", "The remaining notes are on the crystal's structure and ground state.", "The magnetic order is undecided, since the lowest states are too close to rank with confidence.", "The gap depends on the order: in r²SCAN and on the same k-points, another state, with opposed spins and no net moment, has a gap that is 0.11 eV wider.", "Without a U, the gap in r²SCAN of a compound with moments on an open d shell can be several times too narrow."]}, "run_times": {"this_property": ["Our DFT code, r²SCAN finite-difference Γ-point phonons with their ground state (18 atoms, 54 k-points, spin-polarised): 4.5 min on 16 vCPUs (Intel Xeon).", "Our DFT code, PBEsol single point, 2 runs (18 atoms, spin-polarised): 20 s (36 k-points) and 53 s (144 k-points) on 4 vCPUs (Intel Xeon).", "Our DFT code, PBEsol DFPT Raman tensors and χ⁽²⁾ with their ground state (18 atoms, 4×4×4 k-mesh, 6×6×6 k-mesh for the field's response in a reduced basis, spin-polarised): 23 min on 16 vCPUs (Intel Xeon).", "Our DFT code, PBEsol single point with band energies, 2 runs (18 atoms, 144 k-points, spin-polarised): 24 s (bands at 59 k-points) and 24 s (bands at 24 k-points) on 16 vCPUs (Intel Xeon).", "Our DFT code, PBEsol single point with band energies (18 atoms, 144 k-points, bands at 7 k-points, spin-polarised): 49 s on 4 vCPUs (Intel Xeon).", "Together these used 7.7 vCPU-hours."]}}